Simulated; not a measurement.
{"formula": "BaSb2F12", "space_group": "P-1", "property": "surface energy and band edges", "of": {"face": "(-1 1 1)", "termination": "F, with half a plane of F at 1.35 Å, F at 1.65 Å, Sb at 1.77 Å, F at 2.04 Å, 2 F at 2.39 Å and Ba at 2.98 Å beneath it as cut"}, "method": {"name": "r²SCAN+rVV10 on a slab, with HSE06 for the band edges that are marked so", "program": "dft", "known_error": "In our tests on ten faces, ionisation energies were on average 0.4 eV off in HSE06 and 0.8 in r²SCAN, and up to 1.1 and 1.7 too low (MgO), and seven faces' affinities 0.3 and 0.4 eV off on average, and up to 0.9 and 1.2; the surface energy is untested."}, "notes": ["The band edges are the crystal's own, and leave out the face's states in the gap.", "Layers, chains or molecules can stay where the learned potential left them, with forces under the limit, so the outer atoms' moves are unsure.", "The cut isn't flat, but goes round some atoms.", "The cut breaks 6.2 Ba–F (2.79 to 2.85 Å) bonds per nm², for the two new faces together.", "The slab is bare and stoichiometric. A learned potential (PET-OMat) chose its cut and starting positions, from which r²SCAN+rVV10 relaxed it, with its middle held. A reconstruction may have been missed.", "The values leave out spin–orbit coupling.", "The remaining notes are on the crystal's structure and ground state.", "The gap of a halide in r²SCAN+rVV10 is typically 25 to 35% too narrow, by our tests."], "structure": {"cell": {"a": 4.916, "b": 4.924, "c": 8.863, "alpha": 101.95, "beta": 91.98, "gamma": 96.94}, "sites": [["Ba", "1a", 0, 0, 0], ["Sb", "2i", 0.4023, 0.3105, 0.7181], ["F", "2i", 0.1254, 0.4638, 0.8501], ["F", "2i", 0.1724, 0.9657, 0.7027], ["F", "2i", 0.2405, 0.4017, 0.547], ["F", "2i", 0.3116, 0.8524, 0.3812], ["F", "2i", 0.3781, 0.336, 0.2176], ["F", "2i", 0.4593, 0.7797, 0.092]], "relaxed_in": "r²SCAN+rVV10", "starting_structure": "a calculated one from the Materials Project", "slab": {"atoms": 90, "thickness_A": 19.4, "surface_cell": {"a": 6.52, "b": 9.99, "gamma": 99.5}}}, "values": {"surface_energy_J_per_m2": 0.26, "ionisation_energy_eV": 10.77, "electron_affinity_eV": 4.89, "ionisation_energy_hse06_eV": 11.95, "electron_affinity_hse06_eV": 4.56, "gap_at_face_eV": 5.71, "filled_surface_states_above_valence_top_eV": 0.17, "tensile_surface_stress_averaged_over_directions_N_per_m": 0.1, "outer_atoms_move_out_from_slab_middle_A": {"F": 0.09}}, "ground_state": {"method": "r²SCAN+rVV10", "program": "dft", "energy_above_hull_meV_per_atom": 0, "magnetic_order": "none"}, "notes_on_the_results": {"notes": ["The remaining notes are on the crystal's structure and ground state.", "The crystal's relaxation began in space group P1 with 15 atoms in the primitive cell, and ended within 0.03 Å of the higher symmetry of space group P-1."]}, "run_times": {"this_property": ["The learned potential PET-OMat, first guess at the structure, which DFT may not use (15 atoms): 10 s on 4 vCPUs (Intel Xeon).", "The learned potential PET-OMat, screening and relaxations of candidate slabs, 3 runs (at most 128 atoms): from 2.6 min (1 face) to 8.9 min (21 faces) on 16 vCPUs (AMD EPYC), summing to 16 min.", "r²SCAN+rVV10 relaxation in a fixed cell, 5 runs (cell with vacuum): from 63 s (30 atoms, 16 k-points, 5 steps) to 12 min (90 atoms, 6 k-points, 5 steps) on 16 vCPUs, summing to 28 min.", "r²SCAN+rVV10 relaxation in a fixed cell (60 atoms, 6 k-points, cell with vacuum, 7 steps): 22 s on one H100 GPU.", "r²SCAN+rVV10 single point, 11 runs: from 6 s (15 atoms, 75 k-points) to 4.6 min (90 atoms, 12 k-points, cell with vacuum) on 16 vCPUs (AMD EPYC), summing to 13 min.", "r²SCAN+rVV10 single point (15 atoms, 96 k-points): 38 s on 4 vCPUs (Intel Xeon).", "r²SCAN+rVV10 single point with band energies, 3 runs (cell with vacuum): from 1.7 min (45 atoms, 25 k-points, bands at 38 k-points) to 3.6 min (90 atoms, 12 k-points, bands at 17 k-points) on 16 vCPUs, summing to 8.5 min.", "r²SCAN+rVV10 single point with band energies, 2 runs (15 atoms, bands at 1 k-point): 18 s (24 k-points) and 18 s (40 k-points) on 4 vCPUs.", "HSE06 single point with band energies (15 atoms, 24 k-points, bands at 3 k-points): 47 s on 16 vCPUs (AMD EPYC).", "HSE06 single point, 3 runs (cell with vacuum): from 6.3 min (30 atoms, 9 k-points) to 86 min (60 atoms, 4 k-points) on 16 vCPUs (AMD EPYC), summing to 2.8 h.", "Together these used 63 vCPU-hours and 22 s of an H100.", "These runs were for 3 cuts of its faces together."]}}